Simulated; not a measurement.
{"material": "amorphous Si₆₂Al₃₁B₇ oxide", "family": "silicate glasses and oxynitrides", "design": {"base": "Si", "second": "B", "second_percent": 7, "third": "Al", "third_percent": 31, "fourth": null, "fourth_percent": 0, "nitrogen": 0}, "nominal_atomic_percent": {"Al": 11.03, "B": 2.49, "O": 64.41, "Si": 22.06}, "method": "One cell of this glass, which learned potentials quenched from the melt and DFT then relaxed. One cell's values scatter about the glass's. Springs kept the hot anions from pairing. So fast a quench leaves more disorder than a real glass has, and the composition may really crystallise or unmix. VASP then calculated the cells in r²SCAN+rVV10 at one k-point, without spin. A learned potential proposes how the ions follow a strain or a field, and directions in which it slides are pinned. That can leave one cell's modulus a fifth too high. The moduli are Voigt's averages, an upper bound. Neighbours are counted within 1.32 times the cation's usual distance to its three nearest anions, and their means are over the cations. The mean bond length averages each kind of bond's median. The formation energy is from the elements' crystals and molecules, with no correction. The electrons' responses are plain r²SCAN's. The spectrum is of independent electrons on a finer mesh, with the empty bands raised by HSE06's shift. Tauc's line is fitted where α is 30,000 to 200,000 per cm, and no gap is given where it ends well below the cells' lowest transitions. The index is at 633 nm, from ε∞ in a finite field, with that spectrum's dispersion.", "check_against_measurements": {"summary": "Against measurements on dense films and bulk glasses of oxides and oxynitrides, this method's mean error, and its root-mean-square error in a change, were: density 1% low and 5% (45 cases); Young's modulus 18% low and 21% (29 cases); index 1% high and 3% (34 cases); dielectric constant κ 3% low and 37% (76 cases); Tauc gap 13% low and 23% (31 cases, and 1 with no value). Over amorphous materials of all sorts, they were 1% high and 2% for 50 bond lengths, and 1% high and 13% for 53 coordination numbers. No formation energy or thermal conductivity was compared.", "properties": {"density": {"bar": "met", "least_change_taken_as_resolved": "12%"}, "Young's modulus": {"bar": "missed, with an error in a change of 21% (23% among films), against a bar of 11% and 64% for predicting no change", "least_change_taken_as_resolved": "26%"}, "refractive index": {"bar": "missed, with an error in a change of 4.1% among films, against a bar of 3.5% and 19% for predicting no change", "least_change_taken_as_resolved": "7%"}, "dielectric constant κ": {"bar": "missed, with an error in a change of 37% (45% among films), against a bar of 15% and 90% for predicting no change", "least_change_taken_as_resolved": "57%"}, "Tauc gap": {"bar": "missed, with an error in a change of 23%, against a bar of 9% and 39% for predicting no change", "least_change_taken_as_resolved": "26%"}, "mean bond length": {"bar": "missed, with an error in a change of 2.7% among films, against a bar of 2% and 22% for predicting no change", "least_change_taken_as_resolved": "4%"}, "mean coordination number": {"bar": "missed, with an error in a change of 13% (15% among films), against a bar of 10% and 69% for predicting no change", "least_change_taken_as_resolved": "17%"}}}, "atoms_in_the_cell": {"Al": 11, "B": 3, "O": 65, "Si": 22}, "density_g_per_cm3": 2.368, "youngs_modulus_gpa": 77.5, "mean_coordination": 3.972, "mean_bond_length_angstrom": 1.653, "formation_energy_ev_per_atom": -2.976, "bulk_modulus_gpa": 43.827, "shear_modulus_gpa": 32.15, "failures": [], "structure_from_the_learned_potential": {"cubic_cell_side_angstrom": 11.18, "positions_angstrom": {"Al": [[10.186, 3.632, 2.641], [8.649, 4.242, 5.25], [9.062, 0.894, 3.727], [1.566, 2.113, 10.603], [0.168, 6.805, 11.002], [10.395, 1.694, 0.817], [9.263, 6.995, 6.93], [9.655, 6.542, 4.273], [9.331, 9.233, 2.411], [4.128, 7.54, 5.525], [5.468, 9.347, 3.429]], "B": [[5.46, 9.384, 7.234], [7.527, 7.472, 2.995], [0.397, 9.46, 0.747]], "O": [[2.655, 8.495, 5.434], [11.029, 1.874, 10.244], [10.022, 3.531, 0.878], [2.497, 8.974, 2.865], [6.272, 9.371, 8.321], [1.42, 10.357, 0.452], [4.055, 10.501, 11.081], [9.176, 0.574, 0.397], [0.55, 6.283, 1.415], [0.156, 3.652, 8.365], [8.467, 7.836, 8.171], [1.931, 2.079, 3.795], [6.627, 11.169, 11.071], [5.176, 2.606, 3.523], [1.854, 3.789, 10.51], [9.886, 1.489, 7.896], [10.575, 6.082, 7.536], [1.451, 4.919, 6.469], [3.852, 5.32, 10.972], [4.565, 7.764, 3.7], [3.254, 3.378, 1.933], [6.063, 6.555, 0.181], [2.592, 6.205, 3.037], [7.007, 8.581, 3.532], [9.283, 4.706, 3.609], [1.759, 6.532, 10.023], [4.156, 7.555, 9.7], [9.208, 10.249, 4.012], [4.685, 10.53, 7.072], [8.266, 9.449, 1.067], [3.159, 4.88, 8.442], [4.932, 1.611, 1.046], [0.069, 8.503, 11.018], [0.745, 1.639, 6.148], [9.384, 1.483, 5.302], [7.962, 4.897, 0.487], [3.863, 5.907, 5.995], [5.387, 10.354, 2.088], [0.177, 6.384, 4.056], [8.454, 10.1, 9.559], [1.128, 1.969, 1.201], [5.403, 8.387, 6.32], [9.763, 8.133, 5.553], [5.931, 1.007, 5.419], [2.421, 7.225, 7.675], [2.394, 0.834, 9.856], [10.936, 9.616, 1.938], [4.236, 10.341, 4.468], [0.805, 4.117, 2.776], [7.461, 1.358, 3.321], [9.039, 3.432, 9.653], [2.297, 9.317, 9.397], [8.546, 6.001, 5.611], [1.623, 10.854, 4.562], [5.713, 4.208, 1.535], [10.147, 5.719, 10.449], [3.313, 1.231, 5.85], [10.122, 3.892, 6.107], [7.197, 3.344, 5.126], [10.612, 10.617, 6.278], [6.913, 6.33, 2.58], [8.212, 9.96, 6.713], [10.14, 1.849, 2.675], [8.953, 7.515, 2.937], [3.84, 7.599, 1.124]], "Si": [[6.674, 5.462, 1.22], [1.877, 1.181, 5.122], [10.275, 2.604, 8.982], [1.025, 5.841, 2.843], [9.422, 9.723, 5.639], [5.263, 0.021, 0.739], [4.518, 6.79, 11.074], [6.496, 2.13, 4.355], [2.642, 5.019, 9.959], [2.619, 9.633, 4.35], [1.838, 2.827, 2.403], [4.577, 0.246, 5.759], [4.83, 2.925, 1.984], [2.633, 7.777, 9.159], [7.889, 9.325, 8.241], [3.32, 7.582, 2.632], [10.426, 1.06, 6.431], [8.152, 10.596, 11.107], [2.724, 5.692, 7.085], [11.139, 4.655, 7.084], [9.29, 4.471, 10.89], [2.555, 10.542, 10.48]]}}, "structure_relaxed_by_dft": {"cubic_cell_side_angstrom": 11.169, "positions_angstrom": {"Al": [[10.178, 3.629, 2.643], [8.631, 4.251, 5.238], [9.053, 0.892, 3.719], [1.561, 2.122, 10.595], [0.177, 6.803, 10.993], [10.389, 1.689, 0.825], [9.267, 6.989, 6.919], [9.652, 6.54, 4.269], [9.325, 9.226, 2.411], [4.135, 7.513, 5.51], [5.463, 9.35, 3.429]], "B": [[5.456, 9.363, 7.243], [7.518, 7.477, 3.0], [0.4, 9.464, 0.743]], "O": [[2.656, 8.461, 5.42], [11.015, 1.871, 10.241], [10.013, 3.525, 0.882], [2.487, 8.957, 2.859], [6.272, 9.347, 8.33], [1.424, 10.361, 0.441], [4.054, 10.491, 11.058], [9.168, 0.572, 0.409], [0.575, 6.285, 1.411], [0.156, 3.634, 8.347], [8.478, 7.832, 8.162], [1.921, 2.08, 3.8], [6.623, 11.156, 11.058], [5.162, 2.596, 3.52], [1.822, 3.804, 10.52], [9.863, 1.478, 7.898], [10.573, 6.067, 7.524], [1.448, 4.895, 6.442], [3.848, 5.318, 10.953], [4.565, 7.763, 3.693], [3.251, 3.384, 1.933], [6.063, 6.554, 0.166], [2.607, 6.186, 3.037], [6.999, 8.583, 3.552], [9.274, 4.712, 3.6], [1.755, 6.538, 10.014], [4.151, 7.551, 9.672], [9.203, 10.24, 4.005], [4.689, 10.518, 7.08], [8.258, 9.43, 1.066], [3.132, 4.871, 8.435], [4.925, 1.616, 1.038], [0.067, 8.5, 11.008], [0.735, 1.635, 6.151], [9.361, 1.457, 5.303], [7.964, 4.906, 0.495], [3.865, 5.884, 5.988], [5.368, 10.355, 2.09], [0.185, 6.383, 4.056], [8.458, 10.098, 9.548], [1.127, 1.97, 1.204], [5.388, 8.364, 6.331], [9.759, 8.124, 5.54], [5.932, 0.99, 5.411], [2.404, 7.211, 7.657], [2.395, 0.853, 9.834], [10.928, 9.623, 1.937], [4.227, 10.324, 4.472], [0.804, 4.117, 2.774], [7.452, 1.351, 3.309], [9.024, 3.43, 9.648], [2.299, 9.319, 9.371], [8.542, 6.002, 5.606], [1.619, 10.837, 4.567], [5.714, 4.206, 1.535], [10.152, 5.714, 10.439], [3.309, 1.223, 5.853], [10.101, 3.877, 6.091], [7.189, 3.339, 5.112], [10.598, 10.591, 6.291], [6.899, 6.341, 2.572], [8.187, 9.949, 6.697], [10.134, 1.85, 2.681], [8.948, 7.515, 2.938], [3.835, 7.594, 1.112]], "Si": [[6.667, 5.467, 1.217], [1.871, 1.179, 5.125], [10.259, 2.597, 8.979], [1.036, 5.834, 2.844], [9.407, 9.711, 5.629], [5.256, 0.026, 0.735], [4.515, 6.789, 11.048], [6.485, 2.12, 4.348], [2.626, 5.018, 9.954], [2.61, 9.613, 4.348], [1.838, 2.828, 2.408], [4.574, 0.24, 5.763], [4.824, 2.928, 1.981], [2.625, 7.776, 9.136], [7.889, 9.317, 8.237], [3.322, 7.57, 2.623], [10.407, 1.048, 6.433], [8.148, 10.583, 11.095], [2.713, 5.678, 7.069], [11.127, 4.638, 7.064], [9.288, 4.471, 10.885], [2.557, 10.546, 10.453]]}}, "run_times": ["melt and quench on the learned potential PET-MAD-S 1.6 (with VASP's single points, to correct its pressure), 6 runs (96 to 104 atoms): 4,529 to 4,949 s each on 4 vCPUs (AMD EPYC).", "r²SCAN+rVV10 relaxation in VASP, 6 runs (96 to 104 atoms): 192 to 490 s each on 16 vCPUs (AMD EPYC, Intel Xeon).", "r²SCAN response to a field in VASP, 4 runs (96 to 104 atoms): 673 to 1,254 s each on 16 vCPUs (AMD EPYC, Intel Xeon).", "r²SCAN response to a field in VASP (again, by damped steps, as the Born charges had missed their sum rule), 2 runs (101 to 104 atoms): 1,328 to 2,919 s each on 16 vCPUs (AMD EPYC).", "r²SCAN+rVV10 force constants in VASP, 4 runs (96 to 104 atoms): 456 to 947 s each on 16 vCPUs (AMD EPYC).", "r²SCAN+rVV10 elastic constants in VASP, 6 runs (96 to 104 atoms): 837 to 1,249 s each on 16 vCPUs (AMD EPYC).", "HSE06 levels in VASP, 4 runs (96 to 104 atoms): 122 to 158 s each on 16 vCPUs (AMD EPYC, Intel Xeon).", "r²SCAN optical spectrum in VASP, 4 runs (96 to 104 atoms): 316 to 712 s each on 16 vCPUs (AMD EPYC, Intel Xeon)."]}